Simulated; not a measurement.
{"formula": "Na6VF12", "space_group": "P-1", "property": "band gap", "method": {"name": "HSE06, without phonons or spin–orbit coupling", "program": "dft", "known_error": "We have no test on such magnets, and in our tests on 44 magnetic insulators of 3d metals HSE06 missed the measured gap by 0.7 eV on average."}, "notes": ["Whether the gap is direct is judged in the zone of the magnetic cell, which is twice as large as the crystal's primitive cell and folds its bands.", "The remaining notes are on the crystal's structure and ground state.", "r²SCAN can choose the wrong magnetic order, or give one to a crystal that really has none."], "caution": "The crystal's structure or ground state is in some doubt; see the notes after the results.", "values": {"band_gap_eV": 2.46, "gap_type": "indirect, but nearly direct", "least_direct_gap_eV": 2.48, "sizes_of_the_largest_moments_within_atomic_spheres_μB": {"F": 0.48}}, "structure": {"cell": {"a": 6.2, "b": 6.212, "c": 6.924, "alpha": 74.04, "beta": 83.6, "gamma": 89.83}, "sites": [["Na", "2i", 0.1053, 0.3555, 0.383], ["Na", "2i", 0.3511, 0.6433, 0.8444], ["Na", "2i", 0.4691, 0.7451, 0.351], ["V", "1a", 0, 0, 0], ["F", "2i", 0.0167, 0.2629, 0.0566], ["F", "2i", 0.0543, 0.8669, 0.2514], ["F", "2i", 0.2361, 0.5234, 0.5998], ["F", "2i", 0.284, 0.0183, 0.9146], ["F", "2i", 0.3568, 0.5473, 0.1663], ["F", "2i", 0.4099, 0.1051, 0.4051]], "relaxed_in": "r²SCAN", "starting_structure": "a calculated one from the Alexandria database"}, "ground_state": {"method": "r²SCAN", "program": "dft", "energy_above_hull_meV_per_atom": 56, "band_gap_eV": 0.97, "magnetic_order": "antiferromagnetic", "kind_of_order_is_decided_in_this_method": false}, "notes_on_the_results": {"notes": ["The remaining notes are on the crystal's structure and ground state.", "The crystal's relaxation began in space group R-3 with 19 atoms in the primitive cell, and didn't keep that symmetry.", "Against the structure on which the magnetic orders were first compared, the lowest one's relaxation strains the crystal by up to 15.1% and shifts atoms by up to 0.85 Å.", "Relaxed from the crystal's structure, a start with parallel spins ends as low or lower, so the magnetic order is in doubt."]}, "run_times": {"this_property": ["HSE06 single point with band energies (38 atoms, 18 k-points, bands at 7 k-points, spin-polarised): 69 s on 32 vCPUs (Intel Xeon)."]}}